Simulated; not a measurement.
{"film": "amorphous In–Ga–Zn oxide (In:Ga:Zn = 3:2:1)", "defect": "none", "method": "Plane-wave PAW DFT in VASP 6.6.1, with the potentials In_d, Ga_d_GW, Zn, O and H, at 450 eV, in a periodic amorphous cell of about 72 metal atoms, made self-consistent at the one k-point (¼, ¼, ¼). Each run begins with a rough one in PBEsol, which in a charged cell gives a BRMIX warning, as it starts from neutral atoms. Every run is a single point at a structure that r²SCAN relaxed in our DFT code, in a cell that a learned potential had quenched. The O K edge is the absorption of X-rays by one O's 1s electron, in the dipole approximation, as the mean of three polarisations. The cell is made self-consistent, without spin, with a whole 1s electron or half of one taken from that O and from the cell, in the meta-GGA r²SCAN or LAK. With that density held, the empty levels are found at four special k-points. A line's energy is its level, plus the cost in total energy of the whole hole in the same functional, plus one constant for each method, which puts crystalline ZnO's highest peak at 537.6 eV, the median of seven published spectra, which span 1.1 eV. Lines are Gaussians, 1 eV wide at half height, and there are no vibrations or excitations of a second electron. Everything is for 528 to 548 eV. The edge is where the cross-section first reaches 0.25 Mb, the mean energy is weighted by it, and a peak is a maximum that stands out by 3% of the highest. An initial-state shift is the depth of r²SCAN's 1s level with no hole, less the mean in the perfect cell. The O were drawn at random. In, Ga and Zn count as bonded to O within 2.65, 2.35 and 2.5 Å, and to H within 2.45, 2.2 and 2.25, and H to O within 1.3.", "film's_making": "The film is modelled by 8 cubic, periodic and stoichiometric cells of 174 atoms, with no surface and no hydrogen of their own. A learned potential cooled each from a melt, at 10 K/ps from 1,900 to 700 K, at no pressure. r²SCAN relaxed the cells to zero pressure, though a cube keeps a shear stress of about 1 GPa, and aged them: it put a vacancy (neutral, and +2) or a proton at each O, or a hydride beside each metal atom, relaxed, undid that and relaxed again, and kept any form that was over 0.04 eV lower with no O–O or metal–metal bond. A wider search can still find lower ones. A sputtered or ALD film isn't made so, and its structure may differ.", "known_errors": "At three sites in r²SCAN with a whole hole, a 3×3×3 mesh in place of the four k-points changed the cross-section by 1% on average, and moved the edge and peaks by at most 0.1 eV, though a faint peak can come or go. No larger cell was tried, and no second code has repeated a spectrum.", "lab_check": "Six measured peaks of crystalline β-Ga₂O₃, In₂O₃ and Mg(OH)₂ were compared with our nearest ones. On the scale that we had fixed beforehand, from the highest peaks of ZnO and MgO, r²SCAN's with a whole hole were 1.0 eV off on average, or 30% of the peaks' spacing, which misses our bar of 15%. That matched different peaks of MgO, so after seeing the spectra we set the scale here on ZnO alone. On it the miss is 0.5 eV (15%) with a whole hole in either functional, which is no fresh test. Half a hole does as well on the oxides, but gives no separate first peak in the hydroxide. The heights weren't checked, and we found no measured spectrum of a film like these or of a defect.", "series": "O K edges: perfect cells of amorphous In–Ga–Zn oxide (In:Ga:Zn = 3:2:1)", "cell": {"name": "cell 1", "atoms": "In36 Ga24 Zn12 O102", "side_Å": 13.07, "film's_density_g/cm³": 6.15}, "atoms": [{"O": "atom 167", "neighbours_(and_how_many_O_each_metal_has)": "Ga at 1.83 Å (4 O), In at 2.05 Å (5 O), In at 2.14 Å (6 O)", "initial-state_shift_in_r²SCAN_eV": -0.06, "cross-section_in_Mb_at_every_0.5_eV_from_528_eV": {"r²SCAN, whole hole": "0.00 0.00 0.00 0.00 0.00 0.02 0.07 0.16 0.30 0.41 0.48 0.56 0.71 0.83 0.76 0.82 1.13 1.29 1.09 0.88 0.83 0.75 0.61 0.50 0.42 0.39 0.39 0.43 0.44 0.41 0.39 0.40 0.38 0.32 0.27 0.24 0.24 0.26 0.28 0.29 0.29"}, "peaks_in_eV_(and_Mb)": {"r²SCAN, whole hole": "534.5 (0.83), 536.4 (1.30), 541.8 (0.44)", "r²SCAN, half a hole": "536.6 (1.36), 541.4 (0.57)", "LAK, whole hole": "534.5 (0.86), 536.3 (1.29), 541.9 (0.44)"}, "edge_eV": {"r²SCAN, whole hole": 531.83, "r²SCAN, half a hole": 531.68, "LAK, whole hole": 531.83}, "mean_energy_eV": {"r²SCAN, whole hole": 538.37, "r²SCAN, half a hole": 538.72, "LAK, whole hole": 538.32}}, {"O": "atom 105", "neighbours_(and_how_many_O_each_metal_has)": "Ga at 1.83 Å (4 O), In at 2.07 Å (5 O), In at 2.17 Å (6 O)", "initial-state_shift_in_r²SCAN_eV": 0.18, "cross-section_in_Mb_at_every_0.5_eV_from_528_eV": {"r²SCAN, whole hole": "0.00 0.00 0.00 0.00 0.00 0.01 0.04 0.13 0.31 0.51 0.74 0.90 0.97 1.06 0.98 0.79 0.69 0.66 0.66 0.70 0.71 0.63 0.60 0.59 0.54 0.49 0.43 0.42 0.48 0.47 0.41 0.35 0.31 0.30 0.32 0.32 0.33 0.37 0.38 0.36 0.35"}, "peaks_in_eV_(and_Mb)": {"r²SCAN, whole hole": "534.5 (1.06), 537.8 (0.72), 542.2 (0.49), 546.8 (0.39)", "r²SCAN, half a hole": "534.8 (1.17), 537.6 (0.88), 541.9 (0.65)", "LAK, whole hole": "534.5 (1.04), 537.7 (0.70), 542.3 (0.47), 546.8 (0.40)"}, "edge_eV": {"r²SCAN, whole hole": 531.85, "r²SCAN, half a hole": 531.78, "LAK, whole hole": 531.81}, "mean_energy_eV": {"r²SCAN, whole hole": 538.46, "r²SCAN, half a hole": 538.71, "LAK, whole hole": 538.44}}, {"O": "atom 130", "neighbours_(and_how_many_O_each_metal_has)": "Ga at 1.82 Å (4 O), In at 2.08 Å (6 O), In at 2.14 Å (6 O)", "initial-state_shift_in_r²SCAN_eV": -0.28, "cross-section_in_Mb_at_every_0.5_eV_from_528_eV": {"r²SCAN, whole hole": "0.00 0.00 0.00 0.00 0.00 0.01 0.05 0.14 0.32 0.54 0.70 0.76 0.85 0.88 0.74 0.69 0.75 0.73 0.72 0.73 0.72 0.76 0.79 0.79 0.71 0.61 0.52 0.45 0.41 0.37 0.31 0.29 0.30 0.31 0.31 0.32 0.33 0.34 0.33 0.30 0.31"}, "peaks_in_eV_(and_Mb)": {"r²SCAN, whole hole": "534.3 (0.89), 536.1 (0.75), 539.3 (0.79), 546.6 (0.34)", "r²SCAN, half a hole": "534.3 (0.84), 537.0 (0.85), 539.1 (1.02), 546.0 (0.39)", "LAK, whole hole": "534.3 (0.87), 536.0 (0.75), 539.3 (0.75), 546.6 (0.34)"}, "edge_eV": {"r²SCAN, whole hole": 531.82, "r²SCAN, half a hole": 531.67, "LAK, whole hole": 531.77}, "mean_energy_eV": {"r²SCAN, whole hole": 538.5, "r²SCAN, half a hole": 538.82, "LAK, whole hole": 538.44}}, {"O": "atom 99", "neighbours_(and_how_many_O_each_metal_has)": "In at 2.06 Å (6 O), In at 2.12 Å (5 O), In at 2.13 Å (6 O), In at 2.18 Å (6 O)", "initial-state_shift_in_r²SCAN_eV": -0.46, "cross-section_in_Mb_at_every_0.5_eV_from_528_eV": {"r²SCAN, whole hole": "0.00 0.00 0.00 0.00 0.00 0.02 0.07 0.17 0.30 0.40 0.50 0.58 0.57 0.54 0.61 0.73 0.81 0.87 1.03 1.09 0.92 0.79 0.79 0.84 0.88 0.82 0.64 0.49 0.45 0.38 0.30 0.30 0.31 0.31 0.31 0.29 0.29 0.27 0.25 0.25 0.26"}, "peaks_in_eV_(and_Mb)": {"r²SCAN, whole hole": "533.7 (0.58), 537.3 (1.11), 540.0 (0.88)", "r²SCAN, half a hole": "533.6 (0.57), 537.3 (1.16), 540.1 (1.19)", "LAK, whole hole": "537.3 (1.05), 540.0 (0.85)"}, "edge_eV": {"r²SCAN, whole hole": 531.79, "r²SCAN, half a hole": 531.64, "LAK, whole hole": 531.87}, "mean_energy_eV": {"r²SCAN, whole hole": 538.67, "r²SCAN, half a hole": 539.01, "LAK, whole hole": 538.7}}, {"O": "atom 77", "neighbours_(and_how_many_O_each_metal_has)": "In at 2.03 Å (5 O), In at 2.07 Å (6 O), In at 2.09 Å (5 O)", "initial-state_shift_in_r²SCAN_eV": -0.29, "cross-section_in_Mb_at_every_0.5_eV_from_528_eV": {"r²SCAN, whole hole": "0.00 0.00 0.00 0.01 0.04 0.14 0.31 0.55 0.71 0.81 0.75 0.55 0.42 0.43 0.51 0.57 0.58 0.58 0.57 0.63 0.69 0.64 0.56 0.53 0.56 0.64 0.67 0.65 0.61 0.57 0.47 0.40 0.36 0.34 0.34 0.33 0.34 0.32 0.30 0.33 0.39"}, "peaks_in_eV_(and_Mb)": {"r²SCAN, whole hole": "532.6 (0.81), 538.0 (0.69), 541.0 (0.67)", "r²SCAN, half a hole": "532.9 (0.87), 537.8 (0.79), 540.8 (0.83)", "LAK, whole hole": "532.5 (0.74), 535.5 (0.59), 538.0 (0.67), 541.0 (0.66)"}, "edge_eV": {"r²SCAN, whole hole": 530.86, "r²SCAN, half a hole": 530.58, "LAK, whole hole": 530.76}, "mean_energy_eV": {"r²SCAN, whole hole": 538.54, "r²SCAN, half a hole": 538.62, "LAK, whole hole": 538.54}}, {"O": "atom 173", "neighbours_(and_how_many_O_each_metal_has)": "Ga at 1.81 Å (4 O), In at 2.10 Å (5 O), In at 2.18 Å (5 O), In at 2.61 Å (6 O)", "initial-state_shift_in_r²SCAN_eV": 0.11, "cross-section_in_Mb_at_every_0.5_eV_from_528_eV": {"r²SCAN, whole hole": "0.00 0.00 0.00 0.00 0.00 0.02 0.06 0.14 0.28 0.46 0.74 1.13 1.18 0.86 0.58 0.55 0.66 0.72 0.75 0.69 0.58 0.53 0.56 0.57 0.58 0.60 0.57 0.53 0.47 0.45 0.48 0.47 0.39 0.32 0.30 0.34 0.39 0.43 0.43 0.41 0.43"}, "peaks_in_eV_(and_Mb)": {"r²SCAN, whole hole": "533.8 (1.22), 536.9 (0.75), 540.5 (0.60), 543.2 (0.49)", "r²SCAN, half a hole": "533.7 (1.12), 536.8 (0.89), 540.1 (0.74), 542.7 (0.61)", "LAK, whole hole": "533.7 (1.21), 536.8 (0.72), 540.5 (0.56), 543.2 (0.48)"}, "edge_eV": {"r²SCAN, whole hole": 531.92, "r²SCAN, half a hole": 531.77, "LAK, whole hole": 531.89}, "mean_energy_eV": {"r²SCAN, whole hole": 538.75, "r²SCAN, half a hole": 538.95, "LAK, whole hole": 538.72}}, {"O": "atom 93", "neighbours_(and_how_many_O_each_metal_has)": "Ga at 1.92 Å (5 O), In at 2.17 Å (6 O), In at 2.20 Å (5 O), In at 2.32 Å (5 O)", "initial-state_shift_in_r²SCAN_eV": 0.04, "cross-section_in_Mb_at_every_0.5_eV_from_528_eV": {"r²SCAN, whole hole": "0.00 0.00 0.00 0.00 0.00 0.01 0.03 0.10 0.24 0.49 0.92 1.30 1.21 0.83 0.58 0.54 0.59 0.65 0.67 0.70 0.75 0.76 0.72 0.66 0.62 0.60 0.60 0.54 0.50 0.48 0.46 0.42 0.36 0.30 0.27 0.28 0.29 0.30 0.31 0.30 0.30"}, "peaks_in_eV_(and_Mb)": {"r²SCAN, whole hole": "533.6 (1.33), 538.3 (0.76)", "r²SCAN, half a hole": "533.7 (1.31), 538.4 (0.94), 540.7 (0.78)", "LAK, whole hole": "533.6 (1.29), 538.4 (0.73)"}, "edge_eV": {"r²SCAN, whole hole": 532.04, "r²SCAN, half a hole": 531.96, "LAK, whole hole": 532.01}, "mean_energy_eV": {"r²SCAN, whole hole": 538.43, "r²SCAN, half a hole": 538.67, "LAK, whole hole": 538.42}}, {"O": "atom 116", "neighbours_(and_how_many_O_each_metal_has)": "In at 2.09 Å (5 O), In at 2.17 Å (6 O), In at 2.28 Å (6 O), In at 2.42 Å (6 O)", "initial-state_shift_in_r²SCAN_eV": -0.32, "cross-section_in_Mb_at_every_0.5_eV_from_528_eV": {"r²SCAN, whole hole": "0.00 0.00 0.00 0.00 0.01 0.06 0.18 0.41 0.76 1.06 1.09 0.82 0.52 0.42 0.43 0.41 0.40 0.47 0.56 0.61 0.67 0.78 0.85 0.88 0.88 0.76 0.59 0.47 0.40 0.34 0.32 0.31 0.32 0.31 0.29 0.26 0.27 0.30 0.35 0.37 0.33"}, "peaks_in_eV_(and_Mb)": {"r²SCAN, whole hole": "532.8 (1.12), 539.8 (0.90), 547.4 (0.37)", "r²SCAN, half a hole": "532.8 (1.25), 539.9 (1.12), 547.0 (0.40)", "LAK, whole hole": "532.7 (1.07), 539.8 (0.84), 547.3 (0.36)"}, "edge_eV": {"r²SCAN, whole hole": 531.19, "r²SCAN, half a hole": 531.0, "LAK, whole hole": 531.12}, "mean_energy_eV": {"r²SCAN, whole hole": 538.28, "r²SCAN, half a hole": 538.35, "LAK, whole hole": 538.26}}], "mean_spectrum_of_those_atoms": {"cross-section_in_Mb_at_every_0.5_eV_from_528_eV": {"r²SCAN, whole hole": "0.00 0.00 0.00 0.00 0.01 0.03 0.10 0.23 0.40 0.58 0.74 0.82 0.80 0.73 0.65 0.64 0.70 0.75 0.76 0.75 0.73 0.71 0.68 0.67 0.65 0.61 0.55 0.50 0.47 0.43 0.39 0.37 0.34 0.32 0.30 0.30 0.31 0.32 0.33 0.33 0.33", "r²SCAN, half a hole": "0.00 0.00 0.00 0.01 0.03 0.07 0.16 0.27 0.41 0.57 0.73 0.80 0.79 0.75 0.71 0.71 0.76 0.82 0.87 0.87 0.87 0.87 0.85 0.83 0.83 0.80 0.72 0.66 0.61 0.54 0.50 0.46 0.41 0.38 0.36 0.36 0.37 0.37 0.37 0.37 0.38", "LAK, whole hole": "0.00 0.00 0.00 0.00 0.01 0.04 0.11 0.24 0.40 0.57 0.72 0.80 0.79 0.72 0.65 0.65 0.70 0.73 0.72 0.71 0.69 0.67 0.65 0.64 0.62 0.59 0.53 0.48 0.46 0.42 0.38 0.36 0.34 0.31 0.29 0.29 0.31 0.32 0.33 0.32 0.33"}, "peaks_in_eV_(and_Mb)": {"r²SCAN, whole hole": "533.6 (0.83), 537.1 (0.76)", "r²SCAN, half a hole": "533.6 (0.81), 537.3 (0.87)", "LAK, whole hole": "533.6 (0.81), 536.5 (0.73)"}, "edge_eV": {"r²SCAN, whole hole": 531.58, "r²SCAN, half a hole": 531.4, "LAK, whole hole": 531.54}, "mean_energy_eV": {"r²SCAN, whole hole": 538.5, "r²SCAN, half a hole": 538.73, "LAK, whole hole": 538.48}}, "run_times": ["r²SCAN ground state, with core levels and field gradients, in VASP (174 atoms): 734 s on 16 vCPUs (AMD EPYC).", "r²SCAN single point with a core hole, and its absorption at that density, in VASP, 8 runs (174 atoms): 1,514 to 3,169 s each on 16 vCPUs (AMD EPYC, Intel Xeon).", "r²SCAN single point with half a core hole, and its absorption at that density, in VASP, 8 runs (174 atoms): 1,676 to 2,832 s each on 16 vCPUs (AMD EPYC, Intel Xeon).", "LAK single point with a core hole, and its absorption at that density, in VASP, 8 runs (174 atoms): 1,734 to 3,427 s each on 16 vCPUs (AMD EPYC, Intel Xeon).", "LAK ground state, with core levels and field gradients, in VASP (174 atoms): 875 s on 16 vCPUs (AMD EPYC)."]}